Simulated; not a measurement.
{"formula": "Nb2O5", "space_group": "C2/c", "property": "a dopant's or impurity's charge states, levels and formation energy", "of": {"defect": "interstitial Cl"}, "series": ["Guests between the atoms in Nb2O5 (C2/c)", "Cl between the atoms in different crystals"], "results": {"r²SCAN": {"method": {"name": "r²SCAN supercell at one k-point, searched from several starting structures in PBEsol, with more supplied afterwards, corrected for its size, and set against HSE06's band edges, with the energies of the states that are stable or nearly so from a larger supercell of 168 atoms", "program": "VASP 6.6.1 for the supercells and the alignment of the band edges, and our DFT code for the host's permittivities, gap in HSE06 and competing phases, with our own scripts for the search, the relaxations and the size correction", "known_error": "As it's run here, against 10 measured levels of interstitials (all in Si or Ge), this method was 0.08 eV off on average, or 7% of the gap (18% at worst), where guessing mid-gap is 27% off. Any that it didn't find in the gap (2) count as at its edge. That passed our mark. The tests of the method as it's run here weren't blind: the calculation, and our rules for which values count, were refined after results on those cases had been seen, though nothing was fitted to them. Formation energies were checked only for 8 interstitial 3d metals in Si, and were 0.43 eV (16%) from measured ones on average, and mostly too low.", "formation_energies": "They are VASP's, all lowered by 0.12 eV, which is our DFT code's difference from it on single points at a charge of +1, each with its own elements. That is because VASP's PAW files here are lighter."}, "values": {"host_band_gap_in_HSE06_eV": 4.06, "stable_charges": [5, 1, -1], "further_charges_may_be_stable": true, "transition_levels": [{"charges": "+5/+1", "above_valence_band_eV": 1.62, "below_conduction_band_eV": 2.44}, {"charges": "+1/-1", "above_valence_band_eV": 2.68, "below_conduction_band_eV": 1.38}], "formation_energy_with_fermi_level_at_valence_band_top_eV": {"+5": -4.66, "+3": -1.01, "+2": 0.81, "+1": 1.83, "0": 4.94, "-1": 7.19}, "formation_energy_with_fermi_level_in_mid_gap_eV": 3.86, "growth_for_these_energies": {"favours_the_defect": "most", "chemical_potentials_from_elements_at_0_K_eV": {"Cl": -1.2}, "in_equilibrium_with": ["Cl₂ gas at 1000 K and 1 bar"]}, "capture_of_a_carrier": {"charge_before": -1, "captures": "hole", "zero_phonon_line_eV": 2.25, "relaxation_energy_eV": 1.15, "mean_phonon_energy_meV": null, "huang_rhys_factor": null, "emission_peak_if_radiative_eV": 1.1, "emission_width_at_300_K_eV": null}}, "bader_charges": {"method": "Bader's partition of r²SCAN's density in our DFT code, on VASP's structures and spins, in units of e. They are usually much smaller than formal charges.", "by_the_cell's_charge": {"+5": {"guest": 2.18, "nearest_neighbours": [{"element": "O", "count": 3, "mean_charge": -0.95, "in_the_perfect_crystal": -1.13}]}, "+1": {"guest": 0.24, "nearest_neighbours": [{"element": "O", "count": 2, "mean_charge": -0.99, "in_the_perfect_crystal": -1.1}]}, "−1": {"guest": -0.55, "nearest_neighbours": [{"element": "Nb", "count": 3, "mean_charge": 2.84, "in_the_perfect_crystal": 2.88}, {"element": "O", "count": 8, "mean_charge": -1.14, "in_the_perfect_crystal": -1.13}]}}}, "second_code": {"method": "Our DFT code repeated the stable states in r²SCAN as single points on VASP's structures and spins, with its own PAW files and its own energies of the elements. It then searched each for a lower electronic state, with the spin free and the atoms held. The structures, the band edges, any change in a larger supercell and any hydrogen-like estimate are taken from the first calculation, so those aren't checked.", "levels_above_valence_band": {"(+5/+1)": {"VASP_eV": 1.62, "dft_eV": 1.63, "difference_as_percent_of_the_gap": 0.1}, "(+1/−1)": {"VASP_eV": 2.68, "dft_eV": 2.66, "difference_as_percent_of_the_gap": -0.5}}, "formation_energy_from_the_elements_in_mid_gap": {"VASP_eV": 2.78, "dft_eV": 2.66, "difference_as_percent": -4.1}, "search_by_charge": {"+5": "It found no state more than 0.05 eV lower.", "+1": "It found no state more than 0.05 eV lower.", "−1": "It found no state more than 0.05 eV lower."}}}, "HSE06": {"method": {"name": "HSE06 supercell at one k-point, with the atoms relaxed from where r²SCAN left them after a search in PBEsol, and from the structures that were supplied afterwards, and corrected for its size, with r²SCAN's changes of energy in a larger supercell of 168 atoms", "program": "Our DFT code, after the semilocal runs in VASP 6.6.1, with our own scripts for the search, the relaxations and the size correction", "known_error": "As it's run here, against 9 measured levels of interstitials (all in Si or Ge), this method was 0.13 eV off on average, or 12% of the gap (28% at worst), where guessing mid-gap is 26% off. Any that it didn't find in the gap (2) count as at its edge. That missed our pass mark, since it lacked over a fifth of the levels. It gave no value for 1 more. The tests of the method as it's run here weren't blind: the calculation, and our rules for which values count, were refined after results on those cases had been seen, though nothing was fitted to them."}, "values": {"host_band_gap_eV": 4.08, "stable_charges": [5, 1, -1], "further_charges_may_be_stable": true, "transition_levels": [{"charges": "+5/+1", "above_valence_band_eV": 1.75, "below_conduction_band_eV": 2.33}, {"charges": "+1/-1", "above_valence_band_eV": 2.72, "below_conduction_band_eV": 1.36}]}}, "DD-RSH-CAM": {"method": {"name": "DD-RSH-CAM supercell at one k-point, with the atoms relaxed from where r²SCAN left them after a search in PBEsol, and from the structures that were supplied afterwards, and corrected for its size, with r²SCAN's changes of energy in a larger supercell of 168 atoms", "program": "Our DFT code, after the semilocal runs in VASP 6.6.1, with our own scripts for the search, the relaxations and the size correction", "known_error": "As it's run here, against 9 measured levels of interstitials (all in Si or Ge), this method was 0.23 eV off on average, or 20% of the gap (54% at worst), and mostly too high, where guessing mid-gap is 26% off. Any that it didn't find in the gap (2) count as at its edge. That missed our pass mark, since it lacked over a fifth of the levels. It gave no value for 1 more. The tests of the method as it's run here weren't blind: the calculation, and our rules for which values count, were refined after results on those cases had been seen, though nothing was fitted to them."}, "values": {"host_band_gap_eV": 4.82, "stable_charges": [5, 1, -1], "further_charges_may_be_stable": true, "transition_levels": [{"charges": "+5/+1", "above_valence_band_eV": 2.37, "below_conduction_band_eV": 2.45}, {"charges": "+1/-1", "above_valence_band_eV": 3.29, "below_conduction_band_eV": 1.53}]}}}, "formation_energy_from_the_elements_in_mid_gap": {"about": "The guest comes from its element at 0 K, and any atom that it replaces returns to its own, so no compound limits their chemical potentials. The Fermi level is in the middle of HSE06's gap, and each method has its own lowest charge there. The elements have r²SCAN's structures and magnetic orders in each method, but for weak moments and moves worth under 0.05 eV, and any change that r²SCAN found in a larger supercell is added in each, except as the notes on HSE06 say. Unless it's noted otherwise, the r²SCAN and rev-vdW-DF2 values are VASP's, shifted by our DFT code's difference from it on single points in r²SCAN. The HSE06 value comes from the same code and supercells as its levels, with no dispersion forces. The rev-vdW-DF2 value comes from single points in VASP on r²SCAN's structures and spins, at each charge within 0.5 eV of the lowest in r²SCAN. HSE06's and rev-vdW-DF2's formation energies haven't been checked against measurements.", "r²SCAN": {"program": "VASP, shifted towards our DFT code", "charge": 1, "energy_eV": 2.66}, "HSE06": {"program": "our DFT code", "charge": 1, "energy_eV": 2.84, "by_charge_with_fermi_level_at_valence_band_top_eV": {"+5": -6.2, "+1": 0.8, "−1": 6.25}}, "rev-vdW-DF2": {"program": "VASP, shifted towards our DFT code", "charge": 1, "energy_eV": 2.31}, "agreement": {"on_the_sign": "they agree", "spread_eV": 0.53, "spread_as_percent_of_the_mean_size": 20}}, "explaining_quantities": {"about": "These are for the first supercell, and the charges that came out stable, except those whose energy is only an estimate. Each functional relaxes from the last one's structure, and stops once it's predicted to gain under 8 meV more (16 in r²SCAN, after its first step), so distances may be a few hundredths of an Å off its own minimum, or still the last one's. One k-point can split bonds that should be equal, by as much as 6% for a soft centre in a narrow gap, and so a splitting of that size doesn't show a real distortion. A guest's move off its site may be false too. Orbitals are Kohn–Sham ones at the supercell's one k-point, which misses the band edges, and count from that functional's own valence-band top with no correction for the cell's charge, so they aren't transition levels. The nearest atoms needn't all be bonded.", "host_band_edges_on_r²SCAN's_structure_with_the_mean_potentials_aligned": {"r²SCAN": {"valence_band_top_eV": 0.0, "conduction_band_bottom_eV": 3.01}, "HSE06": {"valence_band_top_eV": -0.7, "conduction_band_bottom_eV": 3.36}}, "host_static_permittivity_in_r²SCAN_principal_values": [17.1, 30.3, 58.0], "r²SCAN": {"moments_and_shares": "within VASP's atomic spheres", "by_charge": {"+5": {"no_atom_moved_in_this_functional": true, "nearest_atoms_Å": {"O": [1.46, 1.49, 1.57, 2.51]}, "largest_move_of_a_host_atom_Å": 2.51, "the_cell's_moment_μB": 0, "highest_filled_orbital": {"eV": -0.02, "percent_on_the_guest": 3}, "lowest_empty_orbital": {"eV": 3.05, "percent_on_the_guest": 0}}, "+1": {"nearest_atoms_Å": {"O": [1.76, 1.94, 2.6], "Nb": [2.5]}, "largest_move_of_a_host_atom_Å": 0.37, "the_cell's_moment_μB": 0, "highest_filled_orbital": {"eV": 0.18, "percent_on_the_guest": 24}, "lowest_empty_orbital": {"eV": 3.09, "percent_on_the_guest": 0}}, "-1": {"nearest_atoms_Å": {"Nb": [2.46, 2.64, 2.9], "O": [2.48, 2.5, 2.56, 2.79, 2.8, 2.84, 2.9, 2.91, 3.02]}, "largest_move_of_a_host_atom_Å": 1.31, "the_cell's_moment_μB": 0, "highest_filled_orbital": {"eV": 0.52, "percent_on_the_guest": 21}, "lowest_empty_orbital": {"eV": 3.04, "percent_on_the_guest": 0}}}}, "HSE06": {"moments_and_shares": "Hirshfeld's and Voronoi's, in our DFT code", "by_charge": {"+5": {"nearest_atoms_Å": {"O": [1.45, 1.48, 1.55, 2.6]}, "largest_move_of_a_host_atom_Å": 2.5, "the_cell's_moment_μB": 0, "highest_filled_orbital": {"eV": -0.04, "percent_on_the_guest": 5}, "lowest_empty_orbital": {"eV": 4.25, "percent_on_the_guest": 0}}, "+1": {"nearest_atoms_Å": {"O": [1.72, 1.99, 2.69], "Nb": [2.48]}, "largest_move_of_a_host_atom_Å": 0.28, "the_cell's_moment_μB": 0, "highest_filled_orbital": {"eV": 0.16, "percent_on_the_guest": 27}, "lowest_empty_orbital": {"eV": 4.25, "percent_on_the_guest": 0}}, "-1": {"nearest_atoms_Å": {"Nb": [2.45, 2.64, 2.88], "O": [2.46, 2.53, 2.63, 2.76, 2.78, 2.83, 2.87, 2.93, 2.97]}, "largest_move_of_a_host_atom_Å": 1.22, "the_cell's_moment_μB": 0, "highest_filled_orbital": {"eV": 0.52, "percent_on_the_guest": 28}, "lowest_empty_orbital": {"eV": 4.19, "percent_on_the_guest": 0}}}}, "DD-RSH-CAM": {"moments_and_shares": "Hirshfeld's and Voronoi's, in our DFT code", "by_charge": {"+5": {"nearest_atoms_Å": {"O": [1.44, 1.47, 1.52, 2.65]}, "largest_move_of_a_host_atom_Å": 2.52, "the_cell's_moment_μB": 0, "highest_filled_orbital": {"eV": -0.02, "percent_on_the_guest": 8}, "lowest_empty_orbital": {"eV": 5.03, "percent_on_the_guest": 0}}, "+1": {"nearest_atoms_Å": {"O": [1.65, 2.13, 2.71], "Nb": [2.5]}, "largest_move_of_a_host_atom_Å": 0.29, "the_cell's_moment_μB": 0, "highest_filled_orbital": {"eV": 0.27, "percent_on_the_guest": 34}, "lowest_empty_orbital": {"eV": 5.02, "percent_on_the_guest": 0}}, "-1": {"nearest_atoms_Å": {"Nb": [2.45, 2.64, 2.88], "O": [2.46, 2.54, 2.65, 2.75, 2.78, 2.83, 2.86, 2.93, 2.94]}, "largest_move_of_a_host_atom_Å": 1.19, "the_cell's_moment_μB": 0, "highest_filled_orbital": {"eV": 0.58, "percent_on_the_guest": 33}, "lowest_empty_orbital": {"eV": 4.96, "percent_on_the_guest": 0}}}}}, "structure": {"host": {"relaxed_in": "r²SCAN", "relaxed_by": "our DFT code", "cell": {"a": 12.795, "b": 4.893, "c": 5.577, "beta": 104.55}, "sites": [["Nb", "8f", 0.1403, 0.2423, 0.2512], ["O", "4e", 0, 0.1056, 0.25], ["O", "8f", 0.1099, 0.4453, 0.9734], ["O", "8f", 0.2055, 0.07, 0.6279]], "starting_structure": "a measured one from the Crystallography Open Database"}, "defect_in_r²SCAN": {"supercell_vectors_Å": [[6.397, -7.339, 0.03], [-7.823, -2.446, 5.362], [-4.971, -7.339, -5.421]], "the_16_nearest_atoms_from_the_guest_by_charge_Å": {"+5": [["O", 0.17, -0.27, 1.43], ["O", 0.82, -1.0, -0.75], ["O", -1.49, -0.29, -0.42], ["O", 2.05, 1.44, 0.08], ["O", -0.12, 1.56, -2.07], ["O", -0.67, 2.46, 0.92], ["O", -0.88, -2.65, 0.86], ["Nb", 1.2, 2.98, 0.71], ["Nb", -1.92, 0.72, -2.6], ["O", -2.31, -0.91, 2.23], ["Nb", -2.76, -1.94, 0.29], ["Nb", 0.88, -1.8, -2.8], ["O", -0.96, -0.93, -3.19], ["Nb", -0.59, -1.89, 2.84], ["O", 3.09, -0.8, 1.35], ["O", -2.56, 2.17, -1.33]], "+1": [["O", -0.64, -1.38, -0.89], ["O", 0.47, 1.74, 0.73], ["Nb", -0.68, -0.03, -2.4], ["O", 1.53, -1.19, 1.74], ["Nb", -1.48, 2.26, 0.49], ["O", 1.14, 0.59, -2.44], ["O", -1.74, 1.42, -1.64], ["O", -2.5, 0.71, 1.16], ["O", 2.15, -1.67, -1.02], ["O", -1.41, -1.69, 1.95], ["Nb", -1.44, -2.8, 0.49], ["O", -0.32, 0.55, 3.15], ["O", 3.18, 0.67, -0.18], ["Nb", 2.33, 2.31, 0.49], ["O", 0.39, -3.41, 0.52], ["Nb", 2.17, -2.68, 0.5]], "-1": [["Nb", -0.66, 0.19, -2.36], ["O", -1.25, -1.49, -1.54], ["O", 0.65, 2.34, 0.6], ["O", 1.72, -0.83, 1.71], ["Nb", -1.28, -2.27, 0.4], ["O", 1.18, 0.94, -2.34], ["O", -1.33, -1.38, 2.04], ["O", -2.35, 1.1, 1.13], ["Nb", -1.24, 2.58, 0.41], ["O", 2.35, -1.31, -1.09], ["O", -1.59, 1.79, -1.65], ["O", 0.52, -2.95, 0.41], ["O", -0.17, 0.95, 3.04], ["Nb", 2.35, -2.32, 0.44], ["O", -3.15, -1.39, -0.07], ["O", 3.32, 1.06, -0.23]]}}}, "notes": {"on all the methods": ["Charges from +5 to −1 were calculated, in a supercell of 70 atoms whose images lie 9.7 Å apart. There, at one mean-value k-point, away from Γ, VASP relaxed 119 defect structures with PBEsol, and then, with r²SCAN, the best at each charge that the defect held. A relaxation stops, often at its first step in the second functional, once it is predicted to gain under 4 meV more in the first or 8 meV in the second (16 after its first step), and that gain is counted. One that runs out of steps may have up to 50 meV left. The size correction (after Kumagai and Oba) uses a static permittivity of 17 to 58 by axis. Of the structures in PBEsol, 48 began from random places, at charges of +5, +3, +1 and −1, and four of these came to no usable end. Where PBEsol left other forms near the best there, the lowest few were relaxed in r²SCAN too. Last, 15 in PBEsol began from the best structure of a nearby charge. That stage found no clearly lower state that is counted. Since the first supercell's size can decide between close structures, three more of them, at charges of +5, +3 and −1, were relaxed in r²SCAN in a larger one too. So was one that came of relaxing a winner's structure at a nearby charge in the first supercell, at a charge of +2. For the charge +3 such a structure lies 0.21 eV (5% of HSE06's gap) below the earlier choice there, and 0.08 eV below it in the first supercell. It takes that one's place in both cells. Unless it was supplied later, a structure that was replaced didn't go on to the hybrids, in which it could be the lower. After all that, one more structure was supplied, since other runs of ours suggested a lower state or a further stable charge. At +5 there was one that we had reached by relaxations, at this charge or others, from a starting structure with the guest in a host atom's place and that atom beside it. That one was relaxed in r²SCAN in the first supercell and, if it was sound there, in the larger one, which decides. That lowered r²SCAN's own state by 0.81 eV at +5. Each form that we had reached so was also tried in PBEsol at any nearby charge where it seemed promising, and only the best were supplied.", "But for what was supplied, only its likeliest places and some random ones were calculated, so a lower one may have been missed.", "A guest that takes a host atom's site, and leaves that atom between the others, can count as this defect too, but the search often misses such forms. The values aren't compared with those of the two as separate defects, which may cost less.", "At a charge of +5 it has pushed one Nb so far that it may have taken that atom's site, and left that atom as the interstitial. The two may then cost less apart.", "Only the nearest neighbours are listed, so longer bonds may be left out.", "Every value leaves out spin–orbit coupling, which in r²SCAN hardly changes the host's gap.", "The host was relaxed with its symmetry kept. On a coarser k-mesh that both codes took, VASP's gap with the supercell's PAW files differs from our DFT code's in HSE06 by −0.085 eV (−2.1%), and in DD-RSH-CAM by −0.088 eV (−1.8%). The conduction-band bottom is set by our DFT code's gap, so depths below it from VASP's cells would change by as much against VASP's own.", "DD-RSH-CAM's share of exact exchange comes from the electronic permittivity in r²SCAN, and wasn't made self-consistent. Fitted to the screening in the random-phase approximation on r²SCAN's bands, its inverse range is 1.41 Å⁻¹.", "The search can still miss a lower structure. In 91 settled defects of a random sample, twelve further random starting structures at each charge that they held lowered the least energy at some Fermi level by over 0.1 eV in 11, in r²SCAN's first supercell. The median of those falls was 0.4 eV (17% of the gap), and the largest 1.9 eV. Counting unstable charges too, 27 of 424 states fell by over 0.1 eV. This record's values include no such further random structures.", "To scale any error here, 0.1 eV is 2.5% of this crystal's gap in HSE06. The tests and other runs of ours that the methods' notes cite mostly used earlier builds of the programs."], "on r²SCAN": ["Aligned by the mean electrostatic potential, HSE06's valence-band top lies 0.70 eV below r²SCAN's, and its conduction-band bottom 0.35 eV above r²SCAN's, whose gap is 3.01 eV with the supercell's settings. Unless it is said below, a deep level stays put while those edges move, so its depth changes by that edge's shift.", "With r²SCAN, VASP also relaxed the states that are stable or nearly so in a larger supercell, of 168 atoms whose images lie 12.8 Å apart, and corrected them likewise. That changed their energies by +0.43 eV at +5, +0.36 eV at +4, +0.04 eV at +3, −0.06 eV at +2, −0.01 eV at +1, −0.04 eV at 0 and +0.14 eV at −1. The results include those changes, while the structures and the relaxation that follows a capture are the first cell's. Any other charge takes the change of the nearest one that was repeated, or of that one's earlier structure where the larger cell chose another. Counting from the valence-band top, and with the structures that the larger cell chose, the first cell alone gave (+5/+1) at 1.73 eV; (+1/−1) at 2.60 eV. A still larger cell might move (+5/+1) by up to as much again, either way. For the charge +2 the larger cell seems to have fallen into a lower form. Relaxed again in r²SCAN from HSE06's structure, the first cell reaches a like one, 0.07 eV below its earlier state. So at that charge r²SCAN's structure, orbitals and any capture are that form's, as are any single points on it, while its energy is still the larger cell's.", "The level (+5/+1) takes more than one electron at once (negative U), and there the charge +4 lies 1.22 eV higher, +3 lies 0.40 eV higher and +2 lies 0.60 eV higher. The level (+1/−1) takes more than one electron at once (negative U), and there the charge 0 lies 0.43 eV higher.", "At a charge of −1, it has 3 Nb at 2.46 to 2.90 Å and 8 O at 2.48 to 2.91 Å, and one O atom has moved 1.3 Å away from it. At a charge of +1, it has 2 O at 1.76 to 1.94 Å. At a charge of +5, it has 3 O at 1.46 to 1.57 Å, and one Nb atom has moved 2.5 Å away from it.", "At a charge of +3 it or the atoms near it can rearrange, but the best such structure that was found misses being stable by 0.40 eV where it comes nearest: it has 2 O at 1.59 to 1.64 Å.", "From its element at 0 K, whatever else that would form, it costs 1.20 eV less.", "At a charge of −1 the defect can capture a hole from the valence-band top, which frees 2.25 eV. The atoms then move, by 9.7 amu^½ Å in mass-weighted distance, and give 1.15 eV to phonons, so the emission peaks at 1.10 eV. Of that relaxation, 0.24 eV is the correction for the cell's size, mostly for the ions' polarisation beyond it. The motion and its forces are only those within the cell. The two states' parabolas cross 0.26 eV up, which is the classical barrier to capture without light. Any error in HSE06's gap passes into these energies. This capture is at the level (0/−1), 2.25 eV above the valence-band top and 1.82 eV below the conduction-band bottom. That isn't among the levels above, since the state at a charge of 0 misses being stable by 0.43 eV where it comes nearest. In that state, with one unpaired electron and 55% of the atoms' spin on one O, it has 3 O at 2.17 to 2.65 Å and 2 Nb at 2.55 to 2.61 Å, and one O atom has moved 1.2 Å away from it. With the atoms held, the captured hole's level lies near its band as the supercell's own run has that, which needn't be at the edge from which these energies count. So it may be mixed with that band's states, which would weaken the forces, and the phonons' energy, the Huang–Rhys factor and any emission's width aren't settled. The hole is taken from its band's edge, though by this method it first traps itself in this crystal, by 0.42 eV, which would lower the zero-phonon line by as much. In our tests of an earlier version of this method in GaN, emission peaks were 0.15 to 0.9 eV too low, or 4 to 26% of its gap.", "At a charge of +5 the correction for the cell's size is 1.6 eV. It takes the charge as a point, and hasn't been tested here at so high a charge, so what rests on that state is less sure than usual. The study stops at a charge of +5, though the defect may have more electrons to lose. So a level may be missing, and the formation energy too high where the Fermi level is low.", "With the Fermi level at the valence-band top, the formation energy is −1.82 eV at a charge of +4. By these runs that charge is never stable.", "Cl₂ is taken as no richer than at 1000 K and 1 bar, and all else is at 0 K. With the Fermi level less than 0.93 eV above the valence-band top its energy is below zero, so it would form until it had pushed the Fermi level back.", "The size correction reaches 1.6 eV in the first supercell, so the energy at a charge of +5 is less sure. In such a compound of Nb, HSE06's gap may be too wide as well as too narrow, and the levels' depths err with it. The edges' error also passes into the formation energies of charged states, and of those with a shallow or localised carrier.", "The chemical potentials rest on energies at 0 K in r²SCAN, by our DFT code, of the elements, the host and any competing phases, each relaxed within its symmetry and searched for lower magnetic states in small cells. Those phases were picked from lists of known and predicted crystals by earlier calculations and learned potentials' estimates, so one may have been missed. Unmeasured cells that seem to be only the host with a little of the guest weren't counted."], "on HSE06": ["Our DFT code then relaxed the perfect cell and eight of the defect's structures in HSE06, on the same lattice. The perfect cell's atoms moved by up to 0.11 Å, which gained 1.05 eV, and the defect's structures were given the same moves beforehand. The valence-band top and the gap of 4.08 eV are HSE06's by our DFT code for the crystal's own cell, whose atoms were relaxed likewise, but on a k-mesh and with its symmetry kept. That widened the gap by 0.02 eV.", "At each structure's end our DFT code searched for a lower electronic state, with the net spin free. The atoms were held in that search, so it can miss a state that is lower only once they have moved. For the states that count it found none more than 0.03 eV lower.", "Last, this hybrid relaxed the defect straight from each supplied structure. At +5 that gave the state that counts, whose gain on relaxing is from there.", "With r²SCAN, VASP also relaxed the states that are stable or nearly so in a larger supercell, of 168 atoms whose images lie 12.8 Å apart, and corrected them likewise. That changed their energies by +0.43 eV at +5, +0.36 eV at +4, +0.04 eV at +3, −0.06 eV at +2, −0.01 eV at +1, −0.04 eV at 0 and +0.14 eV at −1. HSE06 wasn't run in that cell, and its energies at those charges are given the same changes. A still larger cell might move a level by up to as much again, either way. Any other charge takes the change of the nearest one that was repeated, or of that one's earlier structure where the larger cell chose another. An exception is a charge of +2, where HSE06's energy is changed by +0.01 eV instead. There the larger cell seems to have fallen into a lower form that HSE06's cell already has, and whose gain would otherwise count twice. Relaxed in r²SCAN from HSE06's structure, and corrected likewise, the first cell too ends below its earlier energy, by at least the part that is left out.", "As the Fermi level rises through the gap, the defect's charge goes from +5 to +1, then −1. (+5/+1) lies 1.75 eV above the valence-band top and 2.33 eV below the conduction-band bottom. It takes more than one electron at once (negative U), and there the charge +4 lies 1.73 eV higher, +3 lies 0.66 eV higher and +2 lies 0.85 eV higher. (+1/−1) lies 2.72 eV above the valence-band top and 1.36 eV below the conduction-band bottom. It takes more than one electron at once (negative U), and there the charge 0 lies 0.50 eV higher.", "Counting from the valence-band top, the study from r²SCAN's energies, in HSE06's gap of 4.06 eV on r²SCAN's structure, has (+5/+1) at 1.62 eV; (+1/−1) at 2.68 eV.", "At a charge of −1, it has 3 Nb at 2.45 to 2.88 Å and 9 O at 2.46 to 2.97 Å, and one O atom has moved 1.2 Å away from it. At a charge of +1, it has 2 O at 1.72 to 1.99 Å. At a charge of +5, it has 3 O at 1.45 to 1.55 Å, and one Nb atom has moved 2.5 Å away from it.", "At a charge of +3 it can rearrange, but the best such structure that was found misses being stable by 0.66 eV where it comes nearest: it has 2 O at 1.57 to 1.60 Å.", "The defect's own relaxation in HSE06 gained 0.63 eV at +5, 0.28 eV at +4, 0.43 eV at +3, 0.39 eV at +2, 0.15 eV at +1, 0.15 eV at 0 and 0.18 eV at −1.", "The following capture's numbers are only for information, and aren't settled, since one of its two states isn't counted as stable. At a charge of −1 the defect can capture a hole from the valence-band top, which frees 2.22 eV. The atoms then move, by 9.3 amu^½ Å in mass-weighted distance, and give 1.56 eV to phonons, so the emission peaks at 0.66 eV. Of that relaxation, 0.25 eV is the correction for the cell's size, mostly for the ions' polarisation beyond it. The motion and its forces are only those within the cell. By the forces that set off that motion, the phonons' mean energy is 40 meV, and so the Huang–Rhys factor is 39. That makes the band 0.59 eV wide at half its height in the cold, and 0.73 eV at 300 K. The two states' parabolas cross 0.07 eV up, which is the classical barrier to capture without light. Any error in HSE06's gap passes into these energies. This capture is at the level (0/−1), 2.22 eV above the valence-band top and 1.86 eV below the conduction-band bottom. That isn't among the levels above, since the state at a charge of 0 misses being stable by 0.50 eV where it comes nearest. In that state, with one unpaired electron and 85% of the atoms' spin on one O and one Cl, it has 2 O at 2.12 to 2.51 Å and 1 Nb at 2.57 Å, and one O atom has moved 1.1 Å away from it.", "At a charge of +5 the correction for the cell's size is 0.2 eV. It takes the charge as a point, and hasn't been tested here at so high a charge, so what rests on that state is less sure than usual. The study stops at a charge of +5, though the defect may have more electrons to lose. So a level may be missing where the Fermi level is low.", "In such a compound of Nb, HSE06's gap may be too wide as well as too narrow, and the levels' depths err with it."], "on DD-RSH-CAM": ["Our DFT code then relaxed the perfect cell and eight of the defect's structures in DD-RSH-CAM, on the same lattice. The perfect cell's atoms moved by up to 0.15 Å, which gained 1.88 eV, and the defect's structures were given the same moves beforehand. The valence-band top and the gap of 4.82 eV are DD-RSH-CAM's by our DFT code for the crystal's own cell, whose atoms were relaxed likewise, but on a k-mesh and with its symmetry kept. That hardly changed the gap. DD-RSH-CAM's share of exact exchange falls from 100% at short range to 18% at long range, which is the inverse of the crystal's electronic permittivity, and is half way between at 0.3 Å. Where a band edge is made of d levels whose shell isn't full, DD-RSH-CAM's gap can be far too wide: by 1 to 3 eV in the monoxides from MnO to NiO (Liu et al., 2020, J. Phys.: Condens. Matter 32, 015502). In our tests it is 0.7 eV too wide in TiO₂, whose shell is empty, and in LiCoO₂, whose cobalt has no moment, it is 6.5 eV where HSE06 gives 4.2.", "At each structure's end our DFT code searched for a lower electronic state, with the net spin free. The atoms were held in that search, so it can miss a state that is lower only once they have moved. For the states that count it found none more than 0.03 eV lower.", "Last, this hybrid relaxed the defect straight from each supplied structure. At +5 that gave the state that counts, whose gain on relaxing is from there.", "With r²SCAN, VASP also relaxed the states that are stable or nearly so in a larger supercell, of 168 atoms whose images lie 12.8 Å apart, and corrected them likewise. That changed their energies by +0.43 eV at +5, +0.36 eV at +4, +0.04 eV at +3, −0.06 eV at +2, −0.01 eV at +1, −0.04 eV at 0 and +0.14 eV at −1. DD-RSH-CAM wasn't run in that cell, and its energies at those charges are given the same changes. A still larger cell might move a level by up to as much again, either way. Any other charge takes the change of the nearest one that was repeated, or of that one's earlier structure where the larger cell chose another. An exception is a charge of +2, where DD-RSH-CAM's energy is changed by 0.00 eV instead. There the larger cell seems to have fallen into a lower form that DD-RSH-CAM's cell already has, and whose gain would otherwise count twice. Relaxed in r²SCAN from DD-RSH-CAM's structure, and corrected likewise, the first cell too ends below its earlier energy, by at least the part that is left out.", "As the Fermi level rises through the gap, the defect's charge goes from +5 to +1, then −1. (+5/+1) lies 2.37 eV above the valence-band top and 2.45 eV below the conduction-band bottom. It takes more than one electron at once (negative U), and there the charge +4 lies 1.80 eV higher, +3 lies 0.81 eV higher and +2 lies 0.94 eV higher. (+1/−1) lies 3.29 eV above the valence-band top and 1.53 eV below the conduction-band bottom. It takes more than one electron at once (negative U), and there the charge 0 lies 0.38 eV higher.", "Counting from the valence-band top, the study from r²SCAN's energies, in HSE06's gap of 4.1 eV, has (+5/+1) at 1.62 eV; (+1/−1) at 2.68 eV. That puts (+5/+1) 2.44 eV and (+1/−1) 1.38 eV below HSE06's conduction-band bottom.", "At a charge of −1, it has 3 Nb at 2.45 to 2.88 Å and 9 O at 2.46 to 2.94 Å, and one O atom has moved 1.2 Å away from it. At a charge of +1, it has 1 O at 1.65 Å. At a charge of +5, it has 3 O at 1.44 to 1.52 Å, and one Nb atom has moved 2.5 Å away from it.", "The defect's own relaxation in DD-RSH-CAM gained 1.13 eV at +5, 0.59 eV at +4, 0.81 eV at +3, 0.66 eV at +2, 0.34 eV at +1, 0.22 eV at 0 and 0.32 eV at −1.", "The following capture's numbers are only for information, and aren't settled, since one of its two states isn't counted as stable. At a charge of −1 the defect can capture a hole from the valence-band top, which frees 2.91 eV. The atoms then move, by 9.2 amu^½ Å in mass-weighted distance, and give 1.84 eV to phonons, so the emission peaks at 1.07 eV. Of that relaxation, 0.26 eV is the correction for the cell's size, mostly for the ions' polarisation beyond it. The motion and its forces are only those within the cell. By the forces that set off that motion, the phonons' mean energy is 43 meV, and so the Huang–Rhys factor is 43. That makes the band 0.66 eV wide at half its height in the cold, and 0.80 eV at 300 K. The two states' parabolas cross 0.15 eV up, which is the classical barrier to capture without light. Any error in DD-RSH-CAM's gap passes into these energies. This capture is at the level (0/−1), 2.91 eV above the valence-band top and 1.91 eV below the conduction-band bottom. That isn't among the levels above, since the state at a charge of 0 misses being stable by 0.38 eV where it comes nearest. In that state, with one unpaired electron and 64% of the atoms' spin on one O, it has 2 O at 2.15 to 2.52 Å and 2 Nb at 2.59 to 2.61 Å, and one O atom has moved 1.1 Å away from it.", "At a charge of +5 the correction for the cell's size is 0.2 eV. It takes the charge as a point, and hasn't been tested here at so high a charge, so what rests on that state is less sure than usual. The study stops at a charge of +5, though the defect may have more electrons to lose. So a level may be missing where the Fermi level is low."]}, "run_times": ["HSE06 single point, with a search for lower states, in our DFT code, 2 runs (70 to 71 atoms): 276 to 1,076 s each on 8 vCPUs (AMD EPYC, Intel Xeon).", "HSE06 relaxation, with a search for lower states, in our DFT code, 9 runs (70 to 71 atoms): 216 to 1,886 s each on 8 vCPUs (AMD EPYC, Intel Xeon).", "HSE06 band edges of the host in our DFT code (14 atoms): 23 s on 16 vCPUs (AMD EPYC).", "HSE06 relaxation of the host's own cell in our DFT code (14 atoms): 71 s on 8 vCPUs (AMD EPYC).", "HSE06 band edges of the host in our DFT code (14 atoms): 105 s on 8 vCPUs (Intel Xeon).", "DD-RSH-CAM single point, with a search for lower states, in our DFT code, 2 runs (70 to 71 atoms): 458 to 921 s each on 8 vCPUs (AMD EPYC, Intel Xeon).", "DD-RSH-CAM relaxation, with a search for lower states, in our DFT code, 9 runs (70 to 71 atoms): 336 to 4,509 s each on 8 vCPUs (AMD EPYC, Intel Xeon).", "DD-RSH-CAM band edges of the host in our DFT code (14 atoms): 26 s on 16 vCPUs (AMD EPYC).", "DD-RSH-CAM relaxation of the host's own cell in our DFT code (14 atoms): 243 s on 8 vCPUs (Intel Xeon).", "DD-RSH-CAM band edges of the host in our DFT code (14 atoms): 176 s on 8 vCPUs (Intel Xeon).", "HSE06 relaxation, with a search for lower states, in our DFT code (71 atoms): 18 s on one H100.", "DD-RSH-CAM relaxation, with a search for lower states, in our DFT code (71 atoms): 29 s on one H100.", "HSE06 single point of a reference in our DFT code (2 atoms): 6 s on 8 vCPUs (AMD EPYC).", "r²SCAN single point, with a search for lower states, in our DFT code, 4 runs (70 to 71 atoms): 36 to 86 s each on 8 vCPUs (AMD EPYC, Intel Xeon).", "r²SCAN single point of a reference in our DFT code (2 atoms): 4 s on 8 vCPUs (AMD EPYC)."]}